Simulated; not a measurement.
{"formula": "CePdSn", "space_group": "Pnma", "property": "Mössbauer parameters", "of": {"nucleus": "119Sn"}, "method": {"name": "r²SCAN", "program": "dft", "known_error": "In our tests its isomer shifts missed 27 measured ones by 0.12 mm/s on average, and its splittings were typically a quarter off, and too large for tin(II)."}, "notes": ["The parameters are for atoms at rest. Velocities are for the γ ray of 23.87 keV. The splitting has the sign of eQVzz, for the excited level's tabulated quadrupole moment Q of −132 mb (Stone, IAEA, INDC(NDS)-0833, 2021).", "The hyperfine field rests on the calculated magnetic order, leaves out its orbital and dipolar parts, and isn't given as a value. At Sb in Pd₂MnSb it was 15% too large (Phys. Rev. C 13, OSTI 7362589).", "The isomer shift is against CaSnO₃ or SnO₂, from the density at the nucleus by a straight line that is fitted to the measured shifts of 27 sites. How well it ranks similar crystals hasn't been tested.", "Spin–orbit coupling is left out, which can move the gradients at and beside Ce and Sn. In our tests it moved some heavy elements' by next to nothing, and Bi's in Bi₂Se₃ by over half.", "The gradients are those of the magnetic state, whose order, uneven filling of the orbitals or slight distortion can give a site a gradient or an asymmetry that the structure's symmetry forbids.", "The remaining notes are on the crystal's structure and ground state.", "r²SCAN leaves the 4f electron of trivalent Ce at the Fermi level, which can make an insulator a metal. A partly filled 4f shell has several states in r²SCAN, and a calculation can end in one that is up to 0.1 eV per atom above the lowest.", "r²SCAN can give a metal moments that are too large, or that the real one lacks, and can choose the wrong order."], "structure": {"cell": {"a": 7.559, "b": 4.736, "c": 7.964}, "sites": [["Ce", "4c", -0.0135, 0.25, 0.204], ["Pd", "4c", 0.2037, 0.25, 0.5831], ["Sn", "4c", 0.3129, 0.25, 0.9123]], "relaxed_in": "r²SCAN", "starting_structure": "a measured one from the Crystallography Open Database"}, "values": {"sites": {"Sn": {"isomer_shift_mm_per_s": 1.79, "quadrupole_splitting_mm_per_s": -0.79, "Vzz_1e21_V_per_m2": 9.57, "asymmetry": 0.05, "Vzz_axis": "at 84° to its shortest bond (to Pd)", "contact_hyperfine_field_T": null}}}, "ground_state": {"method": "r²SCAN", "program": "dft", "energy_above_hull_meV_per_atom": 0, "magnetic_order": "antiferromagnetic"}, "notes_on_the_results": {"notes": ["At Sn the calculation gives a contact hyperfine field of size 2.0 T.", "By Löwdin's projections, Sn's valence shell holds 1.36 s and 3.01 p electrons, of which the p orbital along the axis of Vzz holds 0.95 electrons, and the two across it 1.03 each on average. These counts move charge from anions to cations, so they compare only between sites with like neighbours, and to about 0.03 electron. In our tests an imbalance of under 0.2 electron followed the gradient poorly. In a few test crystals an s electron was worth about +3.6 mm/s of shift, and a p electron −0.4."]}, "run_times": {"this_property": ["r²SCAN single point with electric field gradients, 2 runs (24 atoms, spin-polarised): 4.6 min (160 k-points) and 8.7 min (320 k-points) on 16 vCPUs (AMD EPYC).", "r²SCAN single point (24 atoms, 192 k-points, spin-polarised): 6.4 min on 16 vCPUs (AMD EPYC).", "Together these used 5.2 vCPU-hours."]}}